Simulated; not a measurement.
{"formula": "PdIrSbO6", "space_group": "P-31c", "property": "plasma frequency and Fermi velocity", "method": {"name": "r²SCAN", "program": "The DFT code and BoltzTraP2 26.3.1", "known_error": "In our tests on 28 metals, its plasma frequencies missed the measured ones by 13% in the median and were mostly too high, most of all in the magnets Fe and FeSn, at 1.7 and 2.6 times the measured."}, "notes": ["BoltzTraP2 interpolated the bands from 315 irreducible k-points. The sums over the Fermi surface are at 300 K, without spin–orbit coupling. The plasma frequency is Drude's, unscreened. All electrons are taken to have one mean free path λ, which isn't calculated. Correlations that make electrons heavier are left out.", "These are the figures of the magnetic order that is given, and can change much with that order.", "The remaining notes are on the crystal's structure and ground state.", "Without a U, r²SCAN can turn an insulating oxide or halide with moments into a metal.", "The magnetic orders were compared without spin–orbit coupling, which is strong on Ir, and can change which is lowest.", "r²SCAN can give a metal moments that are too large, or that the real one lacks, and can choose the wrong order."], "caution": "Some of these results are doubtful; see the notes after them.", "values": {"plasma_frequency_eV": 1.34, "rms_fermi_velocity_1e5_m_per_s": 1.93, "resistivity_times_mean_free_path_1e-16_ohm_m2": 56.7, "lowest_plasma_frequency_eV": 1.19, "highest_plasma_frequency_eV": 1.41, "resistivity_times_mean_free_path_along_best_axis_1e-16_ohm_m2": 51.9, "resistivity_times_mean_free_path_along_worst_axis_1e-16_ohm_m2": 69.6, "spin_polarisation_of_current_percent": 100}, "structure": {"cell": {"a": 5.204, "c": 8.881}, "sites": [["Pd", "2b", 0, 0, 0], ["Ir", "2c", "1/3", "2/3", 0.25], ["Sb", "2d", "2/3", "1/3", 0.25], ["O", "12i", 0.0051, 0.3593, 0.1306]], "relaxed_in": "r²SCAN", "starting_structure": "a calculated one from the Alexandria database"}, "ground_state": {"method": "r²SCAN", "program": "dft", "energy_above_hull_meV_per_atom": 98, "magnetic_order": "ferrimagnetic"}, "notes_on_the_results": {"notes": ["The plasma frequency is 1.41 eV in the ab plane and 1.19 along c, with a root mean square of 1.34.", "The resistivity times λ is 51.9 × 10⁻¹⁶ Ω m² in the ab plane and 69.6 along c, with a harmonic mean of 56.7.", "The mean plasma frequency is 1.34 eV for the spin of the positive moments and 0.00 eV for the spin of the negative moments, which add in squares. In these sums the two spins have 0.21 and 0.00 states per eV and atom. With one relaxation time, the current's spin polarisation is 100%, in favour of the spin of the positive moments.", "In this method it has few carriers, whose number rests on a slight overlap of the bands, so these figures are only rough."]}, "run_times": {"this_property": ["r²SCAN single point with band energies, 5 runs (18 atoms, 600 k-points, spin-polarised): from 23 s (bands at 140 k-points) to 76 s (bands at 320 k-points) on 16 vCPUs, summing to 3.1 min.", "BoltzTraP2, band interpolation and Boltzmann transport, 3 runs (18 atoms): from 3 s (11 bands, 140 irreducible k-points) to 4 s (12 bands, 315 irreducible k-points) on 4 vCPUs (Intel Xeon), summing to 11 s.", "Together these used 50 vCPU-minutes."]}}